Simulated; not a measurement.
{"material": "amorphous Ta₀.₉Al₀.₁O₂.₄ on SiGe", "family": "amorphous insulators on silicon, germanium and other cubic channels", "design": {"channel": "SiGe", "host": "Ta", "guest": "Al", "share": 0.1, "nitrogen": 0}, "what": "one periodic stack of amorphous Ta₀.₉Al₀.₁O₂.₄ and SiGe(001), with two interfaces", "formula": "Al3Ta31Ge44O98Si44", "method": "A stack is periodic, with two abrupt interfaces on SiGe(001), and has no native oxide, interlayer, hydrogen or fixed charge. The insulator has just enough extra anions to take the electrons of the faces' cut bonds. The channel is an unstrained, ordered cell of eight atoms, and not a random alloy. The insulator was melted and quenched between the faces by the learned potential PET-MAD, with every mass set to 25 u, under restraints that keep the channel whole, its back bonds free of anions, the anions apart and the film unpolarised. Then r²SCAN relaxed it for up to about eight steps at one k-point, with the channel's inner planes held, and lined up the two sides by the potentials at their atoms. The insulator's edges are medians over 6 cells of the glass alone, which PET-MAD quenched and r²SCAN relaxed. They are from PBE0 with 1/ε∞ of exact exchange, in one snapshot of PET-MAD's zero-point and 300 K vibrations. The channel's edges are HSE06's at r²SCAN's lattice, with the valence edge raised as spin–orbit coupling raises r²SCAN's. The code is our DFT code, but for the channel's lattice and spin–orbit shift and the glass's ε∞, which are VASP's.", "check_against_measurements": {"summary": "This method failed its check, against internal photoemission from one group on 12 channels and photoemission from seven groups on silicon. Between channels, a change in the insulator's conduction edge over the channel's valence edge was 0.68 eV off (root mean square), where 0.5 was allowed and predicting no change gives 0.70. A change of insulator was 0.69 eV off for electrons, against 0.64, and 0.87 for holes, against 0.92. Without silica, both were about twice as far off as predicting no change. Against internal photoemission, the conduction edges of insulators other than silica lay 0.5 eV too low on silicon, on average, and 0.5 eV too high on germanium. Barriers for holes were 0.7 eV too high on average, and Al₂O₃'s and HfO₂'s on silicon 0.9 to 2.3 eV too high. Nine of the alloy channels weren't compared, SiGe among them. The channel's gap, which the barrier for electrons subtracts, is unchecked, as are the density, the permittivity and the bonds.", "properties": {}}, "caveats": ["The potential feels no long-range field, and it sets where the ions near the interface end up, and so the interface's dipole. Melting eight pairs again in r²SCAN moved their mean barriers by up to 0.7 eV, and the standard errors leave that out.", "A stack has a gap if r²SCAN gives it over 0.3 eV at its one k-point. The others are averaged in, and the mean is unsound if they are the majority.", "By our own rule, a cell is partly crystallised if its cations' strongest Bragg peak is over half a perfect crystal's. Glassy ones have 0.15 to 0.4 of it, and some lie between.", "The hybrid's gaps of these glasses can miss those of real films by about 2 eV either way. Silica's is 9.9 eV against a measured 8.9 (Afanas'ev and Stesmans, 2000)."], "this_stack": {"electron_barrier_ev": 1.247, "hole_barrier_ev": 3.622, "r2scan_gap_at_one_k_point_ev": 1.122}, "mean_of_all_stacks": {"electron_barrier_ev": 0.949, "hole_barrier_ev": 3.917, "percent_with_a_gap": 90.0}, "partly_crystallised": false, "strongest_bragg_peak_of_the_cations": 0.233, "mean_atom_of_the_channel_faces": {"bonds_to_insulator_anions": 2.0, "bonds_to_insulator_cations": 0.0, "bonds_along_the_face": 0.0, "share_with_under_four_bonds": 0.0}, "largest_force_left_ev_angstrom": 0.046, "quench_ps": 13.8, "structure_from_learned_potential": {"lattice_angstrom": [[11.106, 0.0, 0.0], [0.0, 11.106, 0.0], [0.0, 0.0, 32.777]], "sites_fractional": [["Si", 0.0316, 0.0027, 0.4213], ["Ge", 0.2218, 0.2353, 0.422], ["Si", 0.0292, 0.5365, 0.4254], ["Ge", 0.2469, 0.7428, 0.4236], ["Si", 0.5203, 0.0307, 0.4214], ["Ge", 0.7421, 0.2227, 0.4221], ["Si", 0.5453, 0.5113, 0.4326], ["Ge", 0.7273, 0.7504, 0.4212], ["Si", 0.1132, 0.3828, 0.3822], ["Ge", 0.3815, 0.1373, 0.3808], ["Si", 0.1321, 0.8717, 0.378], ["Ge", 0.3921, 0.6132, 0.3875], ["Si", 0.63, 0.376, 0.3839], ["Ge", 0.8857, 0.1117, 0.3812], ["Si", 0.6111, 0.8822, 0.379], ["Ge", 0.8828, 0.6349, 0.3835], ["Si", 0.0007, 0.2499, 0.3397], ["Ge", 0.2538, 0.0058, 0.3388], ["Si", 0.0042, 0.7513, 0.3382], ["Ge", 0.251, 0.5016, 0.3416], ["Si", 0.5073, 0.2577, 0.3392], ["Ge", 0.7471, 0.999, 0.3386], ["Si", 0.4982, 0.7453, 0.3399], ["Ge", 0.7526, 0.5042, 0.3411], ["Si", 0.1223, 0.125, 0.2965], ["Ge", 0.3778, 0.375, 0.2965], ["Si", 0.1223, 0.625, 0.2965], ["Ge", 0.3778, 0.875, 0.2965], ["Si", 0.6223, 0.125, 0.2965], ["Ge", 0.8778, 0.375, 0.2965], ["Si", 0.6223, 0.625, 0.2965], ["Ge", 0.8778, 0.875, 0.2965], ["Si", 0.0027, 0.0, 0.2541], ["Ge", 0.2472, 0.25, 0.2541], ["Si", 0.0027, 0.5, 0.2541], ["Ge", 0.2472, 0.75, 0.2541], ["Si", 0.5027, 0.0, 0.2541], ["Ge", 0.7472, 0.25, 0.2541], ["Si", 0.5027, 0.5, 0.2541], ["Ge", 0.7472, 0.75, 0.2541], ["Si", 0.1223, 0.375, 0.2118], ["Ge", 0.3778, 0.125, 0.2118], ["Si", 0.1223, 0.875, 0.2118], ["Ge", 0.3778, 0.625, 0.2118], ["Si", 0.6223, 0.375, 0.2118], ["Ge", 0.8778, 0.125, 0.2118], ["Si", 0.6223, 0.875, 0.2118], ["Ge", 0.8778, 0.625, 0.2118], ["Si", 0.0027, 0.25, 0.1694], ["Ge", 0.2472, 0.0, 0.1694], ["Si", 0.0027, 0.75, 0.1694], ["Ge", 0.2472, 0.5, 0.1694], ["Si", 0.5027, 0.25, 0.1694], ["Ge", 0.7472, 0.0, 0.1694], ["Si", 0.5027, 0.75, 0.1694], ["Ge", 0.7472, 0.5, 0.1694], ["Si", 0.1223, 0.125, 0.1271], ["Ge", 0.3778, 0.375, 0.1271], ["Si", 0.1223, 0.625, 0.1271], ["Ge", 0.3778, 0.875, 0.1271], ["Si", 0.6223, 0.125, 0.1271], ["Ge", 0.8778, 0.375, 0.1271], ["Si", 0.6223, 0.625, 0.1271], ["Ge", 0.8778, 0.875, 0.1271], ["Si", 0.999, 0.9993, 0.0838], ["Ge", 0.2516, 0.2457, 0.0859], ["Si", 0.9996, 0.504, 0.0859], ["Ge", 0.2491, 0.7514, 0.0856], ["Si", 0.5011, 0.0037, 0.0832], ["Ge", 0.7444, 0.2475, 0.0827], ["Si", 0.497, 0.5067, 0.0874], ["Ge", 0.7523, 0.7504, 0.0837], ["Si", 0.1188, 0.3723, 0.0484], ["Ge", 0.3853, 0.1372, 0.0395], ["Si", 0.1237, 0.8712, 0.0435], ["Ge", 0.3874, 0.638, 0.0434], ["Si", 0.6057, 0.3781, 0.0465], ["Ge", 0.8772, 0.1231, 0.039], ["Si", 0.6195, 0.8721, 0.043], ["Ge", 0.8939, 0.6333, 0.0399], ["Si", 0.0268, 0.2374, 0.0027], ["Ge", 0.2298, 0.0206, 0.0049], ["Si", 0.0597, 0.7191, 0.997], ["Ge", 0.2524, 0.4995, 0.0117], ["Si", 0.4641, 0.304, 0.9971], ["Ge", 0.7496, 0.9831, 0.9983], ["Si", 0.5321, 0.7299, 0.9974], ["Ge", 0.7297, 0.5148, 0.0109], ["O", 0.9142, 0.0818, 0.7376], ["O", 0.5355, 0.2577, 0.9586], ["Ta", 0.0869, 0.643, 0.9083], ["O", 0.4878, 0.8946, 0.7231], ["Ta", 0.3685, 0.9181, 0.5075], ["Ta", 0.4548, 0.2441, 0.6717], ["O", 0.3828, 0.1281, 0.9174], ["O", 0.5958, 0.8836, 0.8048], ["O", 0.4064, 0.6512, 0.6973], ["O", 0.4022, 0.6027, 0.5324], ["Ta", 0.2659, 0.6607, 0.5591], ["Ta", 0.3299, 0.7544, 0.8428], ["O", 0.6467, 0.2441, 0.5384], ["Ta", 0.9071, 0.4307, 0.9318], ["O", 0.9798, 0.3556, 0.6445], ["O", 0.3026, 0.2363, 0.6976], ["Ta", 0.8783, 0.7045, 0.687], ["O", 0.9809, 0.7252, 0.8766], ["O", 0.2826, 0.093, 0.8463], ["Ta", 0.0073, 0.2078, 0.6182], ["O", 0.0453, 0.7756, 0.9507], ["O", 0.9741, 0.4926, 0.469], ["Ta", 0.6889, 0.7925, 0.5246], ["O", 0.2793, 0.8751, 0.8825], ["O", 0.7277, 0.6486, 0.8092], ["O", 0.5571, 0.4625, 0.7628], ["O", 0.3596, 0.2525, 0.5448], ["O", 0.6281, 0.1174, 0.4371], ["O", 0.8392, 0.4639, 0.7494], ["Ta", 0.814, 0.2231, 0.5274], ["Ta", 0.2004, 0.21, 0.527], ["O", 0.7008, 0.8616, 0.581], ["O", 0.3093, 0.8221, 0.5524], ["O", 0.5879, 0.6855, 0.7406], ["O", 0.0388, 0.0904, 0.6591], ["O", 0.4872, 0.7815, 0.955], ["O", 0.6206, 0.0978, 0.6031], ["O", 0.4252, 0.2077, 0.619], ["Al", 0.5534, 0.8088, 0.9069], ["O", 0.9416, 0.5989, 0.5641], ["O", 0.7027, 0.7546, 0.9066], ["O", 0.6359, 0.1982, 0.8787], ["Ta", 0.5529, 0.9938, 0.7643], ["O", 0.5304, 0.8371, 0.5149], ["Ta", 0.7133, 0.4975, 0.7838], ["O", 0.5488, 0.6618, 0.635], ["O", 0.5247, 0.901, 0.6472], ["O", 0.7251, 0.3751, 0.82], ["O", 0.7771, 0.4285, 0.9688], ["O", 0.1781, 0.0176, 0.7345], ["O", 0.8787, 0.812, 0.5327], ["O", 0.8366, 0.3571, 0.8894], ["O", 0.1196, 0.3705, 0.5383], ["O", 0.0012, 0.5841, 0.6956], ["O", 0.3126, 0.4592, 0.7455], ["O", 0.0819, 0.0577, 0.8904], ["Ta", 0.5573, 0.1178, 0.92], ["Ta", 0.752, 0.8133, 0.7838], ["O", 0.0787, 0.0098, 0.8099], ["O", 0.0598, 0.3595, 0.7229], ["O", 0.1247, 0.1369, 0.991], ["Ta", 0.7564, 0.1243, 0.7156], ["O", 0.8795, 0.9324, 0.8949], ["Al", 0.5385, 0.5295, 0.5261], ["O", 0.804, 0.2533, 0.4709], ["O", 0.9957, 0.8449, 0.699], ["O", 0.84, 0.7263, 0.7429], ["O", 0.4684, 0.0381, 0.5426], ["O", 0.8003, 0.0418, 0.5229], ["O", 0.8675, 0.1517, 0.8422], ["Ta", 0.9802, 0.7603, 0.5819], ["O", 0.7769, 0.0276, 0.6663], ["O", 0.3184, 0.5633, 0.6078], ["Ta", 0.2145, 0.3247, 0.7379], ["O", 0.2211, 0.6503, 0.8723], ["O", 0.4413, 0.9876, 0.4591], ["O", 0.6311, 0.6254, 0.9895], ["O", 0.5286, 0.4596, 0.4779], ["O", 0.1456, 0.606, 0.524], ["Ta", 0.9569, 0.0158, 0.8499], ["O", 0.0641, 0.4779, 0.9056], ["Ta", 0.034, 0.0021, 0.7084], ["O", 0.9019, 0.7687, 0.6311], ["O", 0.493, 0.4085, 0.6669], ["O", 0.8081, 0.2763, 0.7002], ["O", 0.7436, 0.8166, 0.4696], ["O", 0.5405, 0.4546, 0.576], ["O", 0.8784, 0.3771, 0.5376], ["O", 0.7117, 0.7832, 0.6761], ["O", 0.2969, 0.8791, 0.8037], ["Ta", 0.0094, 0.4885, 0.5259], ["O", 0.2836, 0.8113, 0.4708], ["O", 0.8749, 0.1808, 0.5862], ["O", 0.5773, 0.1515, 0.6909], ["O", 0.994, 0.9387, 0.4643], ["O", 0.1253, 0.1094, 0.4303], ["O", 0.2486, 0.9634, 0.956], ["Ta", 0.2492, 0.0291, 0.9012], ["O", 0.3542, 0.3973, 0.9855], ["Ta", 0.546, 0.7664, 0.6875], ["Ta", 0.4733, 0.5227, 0.6222], ["O", 0.144, 0.1962, 0.5876], ["O", 0.796, 0.5464, 0.6733], ["O", 0.9017, 0.6084, 0.9364], ["O", 0.8619, 0.8942, 0.8151], ["O", 0.4749, 0.7356, 0.8674], ["O", 0.8288, 0.8597, 0.9741], ["O", 0.0363, 0.9275, 0.5673], ["O", 0.6346, 0.6253, 0.4352], ["O", 0.9896, 0.3097, 0.962], ["Ta", 0.6687, 0.9566, 0.6267], ["O", 0.1346, 0.7176, 0.5967], ["O", 0.2466, 0.0464, 0.5158], ["O", 0.1341, 0.632, 0.4357], ["O", 0.2318, 0.2733, 0.4741], ["O", 0.2073, 0.2265, 0.7815], ["O", 0.6731, 0.0631, 0.9603], ["Ta", 0.9557, 0.9787, 0.5195], ["O", 0.6566, 0.138, 0.7631], ["O", 0.1514, 0.6055, 0.98], ["O", 0.3729, 0.6534, 0.7948], ["O", 0.4095, 0.0796, 0.7733], ["O", 0.7186, 0.9348, 0.7423], ["O", 0.6623, 0.631, 0.5301], ["Al", 0.7607, 0.2624, 0.8553], ["Ta", 0.8568, 0.7865, 0.9221], ["Ta", 0.506, 0.1793, 0.5645], ["O", 0.5494, 0.9622, 0.8987], ["Ta", 0.4412, 0.585, 0.7491], ["O", 0.0121, 0.1438, 0.5184], ["Ta", 0.2469, 0.0433, 0.794], ["Ta", 0.9094, 0.4345, 0.694]]}, "structure_after_r2scan": {"lattice_angstrom": [[11.106, 0.0, 0.0], [0.0, 11.106, 0.0], [0.0, 0.0, 32.777]], "sites_fractional": [["Si", 0.0299, 0.0005, 0.4185], ["Ge", 0.2217, 0.2286, 0.4202], ["Si", 0.0274, 0.5305, 0.4234], ["Ge", 0.2415, 0.7379, 0.4216], ["Si", 0.517, 0.0237, 0.4192], ["Ge", 0.7352, 0.2173, 0.4202], ["Si", 0.5402, 0.5086, 0.4287], ["Ge", 0.7249, 0.7441, 0.4184], ["Si", 0.1138, 0.3771, 0.3819], ["Ge", 0.3796, 0.1334, 0.3795], ["Si", 0.1313, 0.8687, 0.3769], ["Ge", 0.3883, 0.6127, 0.3865], ["Si", 0.6276, 0.3713, 0.3827], ["Ge", 0.882, 0.1106, 0.3806], ["Si", 0.6108, 0.8772, 0.3778], ["Ge", 0.8816, 0.6315, 0.3828], ["Si", 0.9987, 0.2479, 0.339], ["Ge", 0.252, 0.0032, 0.3377], ["Si", 0.0024, 0.7494, 0.3375], ["Ge", 0.2489, 0.4992, 0.3408], ["Si", 0.5048, 0.2551, 0.3381], ["Ge", 0.7453, 0.9966, 0.3377], ["Si", 0.4959, 0.7435, 0.3388], ["Ge", 0.7508, 0.5012, 0.3402], ["Si", 0.1223, 0.125, 0.2965], ["Ge", 0.3778, 0.375, 0.2965], ["Si", 0.1223, 0.625, 0.2965], ["Ge", 0.3778, 0.875, 0.2965], ["Si", 0.6223, 0.125, 0.2965], ["Ge", 0.8778, 0.375, 0.2965], ["Si", 0.6223, 0.625, 0.2965], ["Ge", 0.8778, 0.875, 0.2965], ["Si", 0.0027, 0.0, 0.2541], ["Ge", 0.2472, 0.25, 0.2541], ["Si", 0.0027, 0.5, 0.2541], ["Ge", 0.2472, 0.75, 0.2541], ["Si", 0.5027, 0.0, 0.2541], ["Ge", 0.7472, 0.25, 0.2541], ["Si", 0.5027, 0.5, 0.2541], ["Ge", 0.7472, 0.75, 0.2541], ["Si", 0.1223, 0.375, 0.2118], ["Ge", 0.3778, 0.125, 0.2118], ["Si", 0.1223, 0.875, 0.2118], ["Ge", 0.3778, 0.625, 0.2118], ["Si", 0.6223, 0.375, 0.2118], ["Ge", 0.8778, 0.125, 0.2118], ["Si", 0.6223, 0.875, 0.2118], ["Ge", 0.8778, 0.625, 0.2118], ["Si", 0.0027, 0.25, 0.1694], ["Ge", 0.2472, 0.0, 0.1694], ["Si", 0.0027, 0.75, 0.1694], ["Ge", 0.2472, 0.5, 0.1694], ["Si", 0.5027, 0.25, 0.1694], ["Ge", 0.7472, 0.0, 0.1694], ["Si", 0.5027, 0.75, 0.1694], ["Ge", 0.7472, 0.5, 0.1694], ["Si", 0.1223, 0.125, 0.1271], ["Ge", 0.3778, 0.375, 0.1271], ["Si", 0.1223, 0.625, 0.1271], ["Ge", 0.3778, 0.875, 0.1271], ["Si", 0.6223, 0.125, 0.1271], ["Ge", 0.8778, 0.375, 0.1271], ["Si", 0.6223, 0.625, 0.1271], ["Ge", 0.8778, 0.875, 0.1271], ["Si", 0.9971, 0.9992, 0.0835], ["Ge", 0.2511, 0.2457, 0.0859], ["Si", 0.9985, 0.5041, 0.0859], ["Ge", 0.2489, 0.752, 0.0856], ["Si", 0.5, 0.0038, 0.0833], ["Ge", 0.7436, 0.2475, 0.0829], ["Si", 0.4979, 0.505, 0.0869], ["Ge", 0.7525, 0.7497, 0.0833], ["Si", 0.1172, 0.3716, 0.0486], ["Ge", 0.3821, 0.1345, 0.0385], ["Si", 0.1228, 0.8708, 0.0428], ["Ge", 0.3842, 0.6358, 0.0431], ["Si", 0.6055, 0.3755, 0.045], ["Ge", 0.8733, 0.1221, 0.0383], ["Si", 0.6173, 0.8717, 0.0429], ["Ge", 0.8908, 0.6287, 0.0382], ["Si", 0.0241, 0.2371, 0.0041], ["Ge", 0.2244, 0.021, 0.0035], ["Si", 0.0565, 0.718, 0.997], ["Ge", 0.2507, 0.4956, 0.0113], ["Si", 0.461, 0.2997, 0.9971], ["Ge", 0.7445, 0.9826, 0.998], ["Si", 0.5286, 0.7293, 0.9983], ["Ge", 0.7257, 0.5128, 0.0085], ["O", 0.9088, 0.0688, 0.7339], ["O", 0.5254, 0.2509, 0.9572], ["Ta", 0.0823, 0.6388, 0.9094], ["O", 0.4753, 0.8887, 0.7189], ["Ta", 0.3661, 0.908, 0.5049], ["Ta", 0.4445, 0.2251, 0.6691], ["O", 0.3766, 0.1254, 0.9124], ["O", 0.5824, 0.8743, 0.8001], ["O", 0.3898, 0.6464, 0.698], ["O", 0.3973, 0.5951, 0.5309], ["Ta", 0.2614, 0.6544, 0.5577], ["Ta", 0.3272, 0.7463, 0.8431], ["O", 0.6546, 0.2271, 0.5389], ["Ta", 0.9001, 0.4246, 0.9305], ["O", 0.9689, 0.3447, 0.6402], ["O", 0.2899, 0.2271, 0.6938], ["Ta", 0.8674, 0.6929, 0.6823], ["O", 0.9785, 0.7219, 0.8767], ["O", 0.2677, 0.0847, 0.8422], ["Ta", 0.0029, 0.1958, 0.6149], ["O", 0.0383, 0.7737, 0.9508], ["O", 0.9727, 0.4845, 0.4671], ["Ta", 0.6825, 0.779, 0.5209], ["O", 0.2826, 0.8734, 0.881], ["O", 0.7201, 0.6372, 0.8054], ["O", 0.554, 0.4557, 0.7595], ["O", 0.3717, 0.2443, 0.5442], ["O", 0.6231, 0.1109, 0.4359], ["O", 0.832, 0.4521, 0.7451], ["Ta", 0.8238, 0.2038, 0.5238], ["Ta", 0.219, 0.2069, 0.526], ["O", 0.6899, 0.8404, 0.5778], ["O", 0.3074, 0.8152, 0.5516], ["O", 0.5783, 0.6796, 0.7373], ["O", 0.038, 0.0794, 0.6557], ["O", 0.4807, 0.7798, 0.9557], ["O", 0.6196, 0.0711, 0.6024], ["O", 0.4229, 0.1828, 0.6167], ["Al", 0.5476, 0.8035, 0.9079], ["O", 0.9402, 0.5818, 0.5628], ["O", 0.6958, 0.7463, 0.9072], ["O", 0.6334, 0.191, 0.8773], ["Ta", 0.5422, 0.9881, 0.7603], ["O", 0.5228, 0.8205, 0.5107], ["Ta", 0.7096, 0.4844, 0.7812], ["O", 0.5354, 0.6422, 0.6348], ["O", 0.5116, 0.8833, 0.6426], ["O", 0.7215, 0.3637, 0.818], ["O", 0.762, 0.431, 0.9637], ["O", 0.1696, 0.9948, 0.7313], ["O", 0.8725, 0.7926, 0.5298], ["O", 0.8399, 0.3437, 0.8875], ["O", 0.1334, 0.3682, 0.5332], ["O", 0.9903, 0.5748, 0.6902], ["O", 0.3074, 0.4456, 0.7448], ["O", 0.0727, 0.0465, 0.8861], ["Ta", 0.5519, 0.1137, 0.9187], ["Ta", 0.7373, 0.8015, 0.7796], ["O", 0.068, 0.99, 0.8064], ["O", 0.053, 0.3544, 0.7177], ["O", 0.1227, 0.1406, 0.9893], ["Ta", 0.7506, 0.1112, 0.7126], ["O", 0.8673, 0.9225, 0.8913], ["Al", 0.5317, 0.5194, 0.5222], ["O", 0.7985, 0.2469, 0.4692], ["O", 0.9831, 0.8322, 0.6938], ["O", 0.8259, 0.7151, 0.7375], ["O", 0.4746, 0.0269, 0.5368], ["O", 0.7897, 0.0224, 0.52], ["O", 0.8607, 0.1399, 0.8384], ["Ta", 0.978, 0.7444, 0.5787], ["O", 0.7695, 0.0155, 0.664], ["O", 0.3115, 0.5453, 0.6045], ["Ta", 0.2045, 0.3142, 0.7347], ["O", 0.2173, 0.6468, 0.8728], ["O", 0.435, 0.976, 0.4558], ["O", 0.6286, 0.627, 0.9889], ["O", 0.5177, 0.4548, 0.4737], ["O", 0.1389, 0.6075, 0.5224], ["Ta", 0.9473, 0.0027, 0.8471], ["O", 0.0577, 0.4744, 0.9053], ["Ta", 0.0267, 0.9875, 0.7043], ["O", 0.8902, 0.7591, 0.6261], ["O", 0.4833, 0.3886, 0.6623], ["O", 0.8015, 0.2639, 0.6962], ["O", 0.7398, 0.8121, 0.4669], ["O", 0.539, 0.4437, 0.5715], ["O", 0.8915, 0.3561, 0.5371], ["O", 0.6973, 0.777, 0.6702], ["O", 0.2899, 0.8669, 0.8023], ["Ta", 0.0111, 0.4757, 0.5236], ["O", 0.2754, 0.8034, 0.4699], ["O", 0.8712, 0.1579, 0.5852], ["O", 0.5668, 0.1348, 0.6903], ["O", 0.9882, 0.9277, 0.4597], ["O", 0.1229, 0.1053, 0.4307], ["O", 0.2383, 0.9657, 0.9538], ["Ta", 0.2426, 0.0254, 0.8988], ["O", 0.3522, 0.3938, 0.9851], ["Ta", 0.5279, 0.7556, 0.6854], ["Ta", 0.4667, 0.5036, 0.6179], ["O", 0.1364, 0.1902, 0.582], ["O", 0.7851, 0.5344, 0.6689], ["O", 0.8975, 0.6043, 0.9354], ["O", 0.8477, 0.8809, 0.8106], ["O", 0.4719, 0.7287, 0.8679], ["O", 0.8225, 0.8605, 0.9723], ["O", 0.0338, 0.9086, 0.5616], ["O", 0.6341, 0.6188, 0.4331], ["O", 0.9797, 0.3122, 0.9644], ["Ta", 0.6652, 0.9247, 0.6263], ["O", 0.1311, 0.7055, 0.5969], ["O", 0.2489, 0.0409, 0.5148], ["O", 0.1315, 0.6258, 0.4344], ["O", 0.245, 0.2629, 0.4722], ["O", 0.1903, 0.2084, 0.7759], ["O", 0.6666, 0.0606, 0.9595], ["Ta", 0.9453, 0.9589, 0.515], ["O", 0.6521, 0.1274, 0.7609], ["O", 0.1481, 0.6049, 0.979], ["O", 0.3709, 0.6418, 0.7951], ["O", 0.3978, 0.07, 0.7699], ["O", 0.7065, 0.9242, 0.7377], ["O", 0.6586, 0.6172, 0.5249], ["Al", 0.7591, 0.2528, 0.8539], ["Ta", 0.8499, 0.7804, 0.922], ["Ta", 0.5191, 0.1577, 0.564], ["O", 0.5441, 0.9566, 0.8984], ["Ta", 0.4306, 0.5735, 0.7485], ["O", 0.9917, 0.1275, 0.5143], ["Ta", 0.2345, 0.0275, 0.7909], ["Ta", 0.8997, 0.4224, 0.6894]]}, "definitions": "The barrier for holes is the channel's valence edge less the insulator's, and that for electrons is the insulator's conduction edge less the channel's. By our own rule, the glass's valence edge passes over one filled level for every 20 anions, which in oxides usually puts it 0.2 to 0.7 eV under the highest, and with nitrogen can put it further. Its conduction edge passes over up to as many empty levels that are spread over fewer than ten atoms.", "run_times": ["r²SCAN and HSE06 on the channel's crystal in our DFT code (8 atoms): 40 s on 16 vCPUs (AMD EPYC).", "melt, quench and vibrations of the glass with PET-MAD, 6 runs (102 atoms): 797 to 1,451 s each on 4 vCPUs (AMD EPYC, Intel Xeon).", "r²SCAN relaxation of the glass in our DFT code, 6 runs (102 atoms): 92 to 294 s each on 16 vCPUs (AMD EPYC).", "levels of the glass in our DFT code, once with HSE06 and twice with dielectric-dependent PBE0, 6 runs (102 atoms): 207 to 438 s each on 16 vCPUs (AMD EPYC, Intel Xeon).", "melt and quench of the insulator on the channel with PET-MAD, 10 runs (220 atoms): 564 to 1,310 s each on 16 vCPUs (AMD EPYC, Intel Xeon).", "r²SCAN relaxation of the stack in our DFT code, 10 runs (220 atoms): 150 to 591 s each on 16 vCPUs (AMD EPYC, Intel Xeon)."]}